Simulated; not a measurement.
{"formula": "C5H10CuO6", "space_group": "P2_1", "property": "orbital make-up of the electronic states", "method": {"name": "r²SCAN+rVV10, with Löwdin's projections of the states", "program": "our DFT code", "known_error": "In our tests on 61 crystals, our DFT code and VASP agreed within 0.05 eV on a centre and 1 point on a share nine times in ten, but another choice of orbitals often changes a share by 10 to 60% of itself, and typically moves a centre by 0.1 eV, or by 0.3 for an early metal's d and 0.7 for a metal's p."}, "notes": ["Our DFT code projects the states on free atoms' orbitals, made orthogonal by Löwdin's method, and our own script averages over energy, so counts and shares are approximate.", "A shell's centre is the mean energy of the middle 80% of its filled states, over all its element's atoms, and its marks are the means around their 10% and 90% points. Its count includes its share of the bonds, so a formally empty shell has one too.", "What a shell has below the lowest energy that is counted, as in the 2s bands of N, O and F, is left out, so its count can be short.", "Energies are from the valence-band top, and states are counted down to −12 eV. A shell may have gaps between its marks, so its centre is a mean and needn't be a level. Weight in a distant band can pull a mark far out, and the centre too.", "The shares of the highest filled and the lowest empty state are means over any states that are degenerate with them. Those within 0.3 eV can differ, since a flatter band nearby can outweigh that state.", "The rest of the states lies in shells that aren't named, such as most elements' outer s, or in no orbital, as between the atoms. Most metals' empty p shells aren't projected on, so their neighbours' counts and shares take in part of that weight.", "The remaining notes are on the crystal's structure and ground state.", "r²SCAN binds monovalent Cu in oxides too weakly against divalent Cu and the metal, by about 0.1 eV for each Cu atom in our test against measurement. So it makes Cu₂O unstable against CuO and Cu, though the real one is stable.", "Without a U, the gap in r²SCAN+rVV10 of a compound with moments on an open d shell can be several times too narrow.", "r²SCAN+rVV10 can choose the wrong magnetic order, or give one to a crystal that really has none."], "caution": "The crystal's structure or ground state is in some doubt; see the notes after the results.", "values": {"filled_shells": {"Cu 3d": {"electrons_per_atom": 9.2, "centre_eV": -1.8, "lower_mark_eV": -4.3, "upper_mark_eV": -0.5}, "H 1s": {"electrons_per_atom": 0.5, "centre_eV": -5.38, "lower_mark_eV": -9.2, "upper_mark_eV": -2.9}, "C 2p": {"electrons_per_atom": 2.5, "centre_eV": -5.08, "lower_mark_eV": -9.0, "upper_mark_eV": -2.5}, "O 2p": {"electrons_per_atom": 4.8, "centre_eV": -4.2, "lower_mark_eV": -8.1, "upper_mark_eV": -1.3}}, "shares_within_0.3_eV_of_the_valence_band_top_percent": {"Cu 3d": 51, "O 2p": 40, "C 2p": 4, "H 1s": 1, "the rest": 5}, "shares_within_0.3_eV_of_the_conduction_band_bottom_percent": {"Cu 3d": 63, "O 2p": 29, "C 2p": 3, "the rest": 5}, "shares_of_the_highest_filled_state_percent": {"O 2p": 61, "Cu 3d": 32, "C 2p": 3, "H 1s": 1, "the rest": 3}, "shares_of_the_lowest_empty_state_percent": {"Cu 3d": 64, "O 2p": 27, "C 2p": 3, "the rest": 5}, "other_spins_edge_below_the_valence_band_top_eV": 0.22, "other_spins_edge_above_the_conduction_band_bottom_eV": 2.38, "top_and_bottom_have_opposite_spins": true}, "structure": {"cell": {"a": 7.053, "b": 5.501, "c": 9.532, "beta": 102.99}, "sites": [["Cu", "2a", 0.2146, -0.0165, 0.3969], ["H", "2a", -0.0247, 0.6783, 0.9037], ["H", "2a", 0.0605, 0.6845, 0.1395], ["H", "2a", 0.2333, 0.162, 0.0828], ["H", "2a", 0.1947, 0.5189, 0.2498], ["H", "2a", 0.2255, 0.2055, 0.793], ["H", "2a", 0.2877, 0.22, 0.6239], ["H", "2a", 0.2642, 0.8301, 0.9391], ["H", "2a", 0.3661, 0.5638, 0.8824], ["H", "2a", 0.4745, 0.1983, 0.7818], ["H", "2a", 0.488, 0.3251, 0.0648], ["C", "2a", 0.1172, 0.7786, 0.6445], ["C", "2a", 0.3201, 0.8591, 0.7268], ["C", "2a", 0.3272, 0.1396, 0.7309], ["C", "2a", 0.3684, 0.7613, 0.8799], ["C", "2a", 0.4667, 0.7715, 0.6403], ["O", "2a", 0.0147, 0.6564, 0.7129], ["O", "2a", 0.0557, 0.8337, 0.5146], ["O", "2a", 0.1057, 0.2082, 0.028], ["O", "2a", 0.1657, 0.6875, 0.2263], ["O", "2a", 0.3825, 0.1619, 0.2916], ["O", "2a", 0.4387, 0.8138, 0.5077]], "relaxed_in": "r²SCAN+rVV10", "starting_structure": "a measured one from the Crystallography Open Database"}, "ground_state": {"method": "r²SCAN+rVV10", "program": "our DFT code", "energy_above_hull_meV_per_atom": 119, "magnetic_order": "ferromagnetic", "kind_of_order_is_decided_in_this_method": false}, "notes_on_the_results": {"notes": ["The remaining notes are on the crystal's structure and ground state.", "Its volume ends 5% smaller than in the measured structure from which it began. The calculation leaves out thermal and zero-point expansion.", "The magnetic order is undecided, since the lowest states are too close to rank with confidence."]}, "run_times": {"this_property": ["Our DFT code, r²SCAN+rVV10 single point with density of states (44 atoms, 60 k-points, 480-point k-mesh for the density of states, spin-polarised): 4.0 min on 16 vCPUs (AMD EPYC)."]}}